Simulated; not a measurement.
{"formula": "HfPdZn4", "space_group": "P6/mmm", "property": "relaxed structure and formation energy", "method": {"name": "r²SCAN", "program": "dft", "known_error": "On alloys and other crystals with few anions or none in our tests, it missed measured formation enthalpies by 0.05 eV per atom and volumes by 1.5% on average. Its competing phases and elements may have used any of our builds. Put on one zero, their energies agreed within 0.13 meV per atom in nine of ten, but about one magnetic run in fifty ended in another state."}, "notes": ["A learned potential took the relaxation's first steps, and DFT finished it. No distortion of lower symmetry was looked for, except any that an order of spins or orbitals brings, so the crystal may be unstable against one.", "The values with spin–orbit coupling rest on a further run, with no atom moved. All the others leave it out.", "The hull is built from a list of measured and predicted phases of these elements, in the same method. Most of those were relaxed by a learned potential and then loosely by DFT, which in a few left the potential's cell as it was.", "In our tests the cohesive energies of 22 transition metals missed by 0.4 eV per atom on average, and a compound carries its elements' errors in proportion.", "The states at the Fermi level are averaged over about 0.1 eV.", "The formation energy is relative to hcp Hf, fcc Pd (ferromagnetic in r²SCAN, unlike the real metal; the moments lower that metal by about 10 meV per Pd atom) and hcp Zn.", "Our list of phases has no other structure of this formula, so none was compared."], "values": {"formation_energy_eV_per_atom": -0.342, "energy_above_hull_meV_per_atom": 27, "cohesive_energy_eV_per_atom": 3.07, "band_gap_eV": 0.0, "states_at_fermi_level_per_eV_per_atom": 0.26, "unenhanced_sommerfeld_coefficient_mJ_per_K2_per_mol_of_atoms": 0.61, "density_g_per_cm3": 9.97, "volume_Å3_per_atom": 15.16, "magnetic_order": "none", "formation_energy_with_spin_orbit_eV_per_atom": -0.341, "band_gap_with_spin_orbit_eV": 0.0, "states_at_fermi_level_with_spin_orbit_per_eV_per_atom": 0.26, "dimensions_of_bonding": 3, "is_polar": false, "nearest_neighbours_Å": {"Zn–Zn": 2.47, "Pd–Zn": 2.82, "Hf–Pd": 2.87}, "neighbours": {"Hf": "2 Pd at 2.87 Å and 12 Zn at 2.90 Å", "Pd": "12 Zn at 2.82 Å and 2 Hf at 2.87 Å", "Zn": "5 Zn (3 at 2.47, 1 at 2.71 and 1 at 3.02 Å), 3 Pd at 2.82 Å and 3 Hf at 2.90 Å"}, "lowest_mixture_of_other_formulas": [{"formula": "PdZn3", "space_group": "I4/mmm", "share_of_atoms": 0.413, "formation_energy_eV_per_atom": -0.376, "structure_is_from": "the Materials Project"}, {"formula": "HfZn2", "space_group": "Fd-3m", "share_of_atoms": 0.357, "formation_energy_eV_per_atom": -0.288, "structure_is_from": "the Materials Project"}, {"formula": "Hf6Pd8Zn15", "space_group": "Fm-3m", "share_of_atoms": 0.23, "formation_energy_eV_per_atom": -0.483, "structure_is_by_analogy": true}], "energy_above_that_mixture_meV_per_atom": 27}, "structure": {"cell": {"a": 4.282, "c": 5.731}, "sites": [["Hf", "1a", 0, 0, 0], ["Pd", "1b", 0, 0, 0.5], ["Zn", "4h", "1/3", "2/3", 0.2637]], "relaxed_in": "r²SCAN", "before_relaxation": {"source": "a calculated one from the Alexandria database", "space_group": "P6/mmm", "cell": {"a": 4.35, "c": 5.729}, "sites": [["Hf", "1a", 0, 0, 0], ["Pd", "1b", 0, 0, 0.5], ["Zn", "4h", "1/3", "2/3", 0.2603]]}}, "notes_on_the_results": {"notes": ["No lower state came from starting with parallel or opposed spins."]}, "run_times": {"relaxation_and_ground_state": ["The learned potential PET-MAD, first guess at the structure, which DFT may not use (6 atoms): 12 s on 4 vCPUs (AMD EPYC).", "r²SCAN single point, 9 runs: from 6 s (6 atoms, 384 k-points, light settings) to 27 s (12 atoms, 192 k-points, spin-polarised, light settings) on 4 vCPUs, summing to 1.8 min.", "r²SCAN relaxation (6 atoms, 567 k-points, 6 steps): 17 s on 4 vCPUs (AMD EPYC).", "r²SCAN single point with band energies (6 atoms, 567 k-points, bands at 201 k-points): 8 s on 4 vCPUs (Intel Xeon).", "r²SCAN single point with density of states (6 atoms, 245 k-points, 1,960-point k-mesh for the density of states): 12 s on 4 vCPUs (AMD EPYC).", "r²SCAN+SOC single point with density of states (6 atoms, 245 k-points, 1,960-point k-mesh for the density of states): 12 s on 16 vCPUs (AMD EPYC).", "Together these used 14 vCPU-minutes."]}}